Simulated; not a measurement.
{"formula": "Ba3Ta6Si4O26", "space_group": "P-62m", "property": "relaxed structure and formation energy", "method": {"name": "r²SCAN", "program": "dft", "known_error": "On oxides and halides in our tests, it missed measured formation enthalpies by 0.07 eV per atom and volumes by 1% on average. Its competing phases and elements may have used any of our builds. Put on one zero, their energies agreed within 0.13 meV per atom in nine of ten, but about one magnetic run in fifty ended in another state."}, "notes": ["The values with spin–orbit coupling rest on a further run, with no atom moved. All the others leave it out.", "The hull is built from a list of measured and predicted phases of these elements, in the same method. Most of those were relaxed by a learned potential and then loosely by DFT, which in a few left the potential's cell as it was.", "In our tests the cohesive energies of 22 transition metals missed by 0.4 eV per atom on average, and a compound carries its elements' errors in proportion.", "A label such as O1 counts that element's sites, in the structure's order.", "The formation energy is relative to bcc Ba, bcc Ta, diamond Si and O₂ molecules.", "Our list of phases has no other structure of this formula, so none was compared.", "In a wide-gap oxide of Ti, V, Nb, Ta, Mo or W, the gap in r²SCAN is typically 0 to 15% below the measured edge of absorption, by our tests."], "structure": {"cell": {"a": 9.034, "c": 7.737}, "sites": [["Ba", "3f", 0.3972, 0, 0], ["Ta", "6i", 0.7618, 0, 0.256], ["Si", "4h", "1/3", "2/3", 0.2933], ["O", "2d", "1/3", "2/3", 0.5], ["O", "3f", 0.773, 0, 0], ["O", "3g", 0.7197, 0, 0.5], ["O", "6i", 0.1786, 0, 0.2676], ["O", "12l", 0.1826, 0.6948, 0.2151]], "relaxed_in": "r²SCAN", "before_relaxation": {"source": "a measured one from the Crystallography Open Database", "space_group": "P-62m", "cell": {"a": 9.001, "c": 7.734}, "sites": [["Ba", "3f", 0.405, 0, 0], ["Ta", "6i", 0.758, 0, 0.261], ["Si", "4h", "1/3", "2/3", 0.293], ["O", "2d", "1/3", "2/3", 0.5], ["O", "3f", 0.792, 0, 0], ["O", "3g", 0.686, 0, 0.5], ["O", "6i", 0.191, 0, 0.258], ["O", "12l", 0.174, 0.674, 0.221]]}}, "values": {"formation_energy_eV_per_atom": -3.231, "energy_above_hull_meV_per_atom": 0, "cohesive_energy_eV_per_atom": 6.98, "band_gap_eV": 3.63, "gap_is_direct": true, "least_direct_gap_eV": 3.63, "density_g_per_cm3": 6.15, "volume_Å3_per_atom": 14.02, "magnetic_order": "none", "formation_energy_with_spin_orbit_eV_per_atom": -3.229, "band_gap_with_spin_orbit_eV": 3.6, "least_direct_gap_with_spin_orbit_eV": 3.6, "dimensions_of_bonding": 3, "is_polar": false, "nearest_neighbours_Å": {"Si–O": 1.6, "Ta–O": 1.93, "Ba–O": 2.86}, "neighbours": {"Ba": "12 O at 2.86 to 3.12 Å [1 more O at 3.39 Å]", "Ta": "6 O at 1.93 to 2.05 Å [TaO₆ octahedron, angles 83 to 95°]", "Si": "4 O (1 at 1.60 and 3 at 1.62 Å) [SiO₄ tetrahedron]", "O1": "2 Si at 1.60 Å (180° apart)", "O2": "2 Ta at 1.98 Å (174° apart) and 2 Ba at 3.12 Å", "O3": "2 Ta at 1.93 Å (157° apart)", "O4": "2 Ta at 1.94 Å (147° apart) and 1 Ba at 2.86 Å", "O5": "1 Si at 1.62 Å, 1 Ta at 2.05 Å (Si–O–Ta 149°) and 2 Ba at 2.88 and 2.96 Å"}, "shortest_distances_of_other_pairs_Å": {"Si–Si": 3.2, "Ta–Si": 3.53, "Ba–Si": 3.58, "Ba–Ta": 3.7, "Ta–Ta": 3.73}, "lowest_mixture_of_other_formulas": [{"formula": "BaTa2O6", "space_group": "Pbam", "share_of_atoms": 0.692, "formation_energy_eV_per_atom": -3.283, "structure_is_by_analogy": true}, {"formula": "SiO2", "space_group": "P3_221", "share_of_atoms": 0.308, "formation_energy_eV_per_atom": -3.021, "structure_is_from": "the Materials Project"}], "energy_above_that_mixture_meV_per_atom": -29}, "measured": ["Measured at an unlisted temperature: a = 9.001 Å and c = 7.734 Å (Choisnet et al., Materials Research Bulletin, 1976; COD 1001102). The relaxed volume is 0.8% larger. In the measured cell, the relaxed fractional coordinates put the farthest atom 0.30 Å from its measured place.", "Measured: volume 13.91 Å³/atom (diffraction)."], "notes_on_the_results": {"notes": ["DFT reaches this structure both by itself and after a learned potential has taken the relaxation's first steps. No distortion of lower symmetry was looked for, except any that an order of spins or orbitals brings, so the crystal may be unstable against one.", "Through its 12 O, Ba shares faces with 4 Ta, edges with 4 Ba, 2 Ta and 4 Si, and corners with 2 Ba. Through its 6 O, Ta shares faces with 2 Ba, an edge with 1 Ba, and corners with 4 Ta (Ta–O–Ta 147 to 174°) and 2 Si. Through its 4 O, Si shares edges with 3 Ba, and corners with 3 Ta and 1 Si (Si–O–Si 180°).", "The relaxed crystal is itself among the listed phases, one from the Materials Project, and the Materials Project or the COD lists a sample in its space group.", "No moments survive from a start with parallel spins.", "The band gap is direct, at Γ. The valence bands are as high at M, to within 0.01 eV."]}, "run_times": {"relaxation_and_ground_state": ["The learned potential PET-MAD, first guess at the structure, which DFT may not use (39 atoms): 20 s on 4 vCPUs (AMD EPYC).", "r²SCAN single point, 3 runs (39 atoms, 3×3×3 k-mesh): from 26 s to 53 s (spin-polarised) on 4 vCPUs (AMD EPYC), summing to 2.2 min.", "r²SCAN single point (39 atoms, 80 k-points): 16 s on 16 vCPUs (AMD EPYC).", "r²SCAN relaxation, 2 runs (39 atoms, 3×3×3 k-mesh): 21 s (5 steps) and 25 s (7 steps) on 16 vCPUs (AMD EPYC).", "r²SCAN single point with band energies, 2 runs (39 atoms, 3×3×3 k-mesh): 18 s (bands at 13 k-points) and 30 s (bands at 40 k-points) on 16 vCPUs (AMD EPYC).", "r²SCAN+SOC single point with band energies (39 atoms, 3×3×3 k-mesh, bands at 11 k-points): 49 s on 16 vCPUs (AMD EPYC).", "Together these used 52 vCPU-minutes."]}}